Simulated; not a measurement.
{"series": "recombinative desorption, as the reaction changes (crystal: Si₀.₇₅Ge₀.₂₅; face: (001)-2×1; cover of the other sites: H; site: the two atoms of one dimer; strain: that of growth on Si)", "what_changes": "the reaction", "about": "These values are gathered from the members' own records, and the series may have further members that aren't given here. A pair of members is compared in the methods that have both. The methods disagree on it if two put it in opposite orders, each by more than any stated margin, and it's otherwise too close to tell if one is within that margin. Signs are counted likewise. A percentage is null where the mean size is within the margin. Agreement between methods doesn't show that they're right.", "quantities": [{"quantity": "the barrier from the lowest earlier minimum on the surface to the saddle, in eV", "methods_and_checks": ["Plane-wave PAW DFT on slabs in the DFT code, with no zero-point terms. A learned potential proposed the structures, r²SCAN+rVV10 converged them, and any other method is a single point on those. This sort of step missed our check against measurements. Against 6 measured barriers to the desorption of H₂ from Si, Ge and diamond, and of HCl and HBr from Ge, with zero-point terms added and the lowest of our mechanisms for each, r²SCAN+rVV10 was off by 0.33 eV on average (15% of their mean size), and too high in 4. On the same structures the error was 0.34 eV (15%) in HSE06-D3(BJ), 0.43 eV (19%) in rev-vdW-DF2, 0.49 eV (21%) in RPBE. Of 8 differences over 0.3 eV between those cases, r²SCAN+rVV10 had the right sign in 8, and was off by 0.63 eV (39%) on average. Most of the references rest on desorption peaks with an assumed prefactor, and are uncertain by about 15%. The largest misses, on diamond, are each for one mechanism. RPBE has no dispersion term, so can put a state that dispersion binds, as it does a large adsorbed molecule, far too high. The methods' agreement is therefore also counted without it. A value “on a cluster” is a hybrid's on the slab, corrected to the named method on a cluster that is cut from it, and so isn't independent of that hybrid's."], "members": [{"member": "Cl* + H* → HCl(g), at the two atoms of one dimer (Si–Cl and Si–H)", "note": "Its own record lists a doubt. Its saddle is very loose, or another motion's.", "r²SCAN+rVV10": 2.81, "CCSD(T) on a cluster": 2.81, "HSE06-D3(BJ)": 2.71, "rev-vdW-DF2": 2.54, "RPBE": 2.49, "ωB97M-V": 2.85}, {"member": "H* + H* → H₂(g), at the two atoms of one dimer (Si–H and Si–H)", "r²SCAN+rVV10": 2.68, "CCSD(T) on a cluster": 2.93, "HSE06-D3(BJ)": 2.64, "rev-vdW-DF2": 2.5, "RPBE": 2.52, "ωB97M-V": 2.92}], "agreement": {"margin": 0.03, "all methods but CCSD(T) on a cluster and RPBE": {"on_each_member's_sign": {"agree": 2, "disagree": 0}, "on_each_pair's_order": {"agree": 0, "disagree": 1}}, "all methods": {"on_each_member's_sign": {"agree": 2, "disagree": 0}, "on_each_pair's_order": {"agree": 0, "disagree": 1}}, "HSE06-D3(BJ) against r²SCAN+rVV10": {"on_each_member's_sign": {"agree": 2, "disagree": 0}, "on_each_pair's_order": {"agree": 1, "disagree": 0}, "mean_difference": -0.07, "mean_absolute_difference_as_percent_of_the_mean_size": 2.6, "mean_absolute_difference_in_changes_between_members_as_percent_of_their_mean_size": 46.2}, "rev-vdW-DF2 against r²SCAN+rVV10": {"on_each_member's_sign": {"agree": 2, "disagree": 0}, "on_each_pair's_order": {"agree": 1, "disagree": 0}, "mean_difference": -0.225, "mean_absolute_difference_as_percent_of_the_mean_size": 8.2, "mean_absolute_difference_in_changes_between_members_as_percent_of_their_mean_size": 69.2}, "ωB97M-V against r²SCAN+rVV10": {"on_each_member's_sign": {"agree": 2, "disagree": 0}, "on_each_pair's_order": {"agree": 0, "disagree": 1}, "mean_difference": 0.14, "mean_absolute_difference_as_percent_of_the_mean_size": 5.1, "mean_absolute_difference_in_changes_between_members_as_percent_of_their_mean_size": 153.8}, "CCSD(T) on a cluster against r²SCAN+rVV10": {"on_each_member's_sign": {"agree": 2, "disagree": 0}, "on_each_pair's_order": {"agree": 0, "disagree": 1}, "mean_difference": 0.125, "mean_absolute_difference_as_percent_of_the_mean_size": 4.6, "mean_absolute_difference_in_changes_between_members_as_percent_of_their_mean_size": 192.3}, "RPBE against r²SCAN+rVV10": {"on_each_member's_sign": {"agree": 2, "disagree": 0}, "on_each_pair's_order": {"agree": 0, "disagree": 0, "too_close_to_tell": 1}, "mean_difference": -0.24, "mean_absolute_difference_as_percent_of_the_mean_size": 8.7, "mean_absolute_difference_in_changes_between_members_as_percent_of_their_mean_size": 123.1}}}, {"quantity": "the largest rise on the whole way from the reactants to the products, any desorption included, in eV", "methods_and_checks": ["Plane-wave PAW DFT on slabs in the DFT code, with no zero-point terms. A learned potential proposed the structures, r²SCAN+rVV10 converged them, and any other method is a single point on those. This sort of step missed our check against measurements. Against 6 measured barriers to the desorption of H₂ from Si, Ge and diamond, and of HCl and HBr from Ge, with zero-point terms added and the lowest of our mechanisms for each, r²SCAN+rVV10 was off by 0.33 eV on average (15% of their mean size), and too high in 4. On the same structures the error was 0.34 eV (15%) in HSE06-D3(BJ), 0.43 eV (19%) in rev-vdW-DF2, 0.49 eV (21%) in RPBE. Of 8 differences over 0.3 eV between those cases, r²SCAN+rVV10 had the right sign in 8, and was off by 0.63 eV (39%) on average. Most of the references rest on desorption peaks with an assumed prefactor, and are uncertain by about 15%. The largest misses, on diamond, are each for one mechanism. RPBE has no dispersion term, so can put a state that dispersion binds, as it does a large adsorbed molecule, far too high. The methods' agreement is therefore also counted without it. A value “on a cluster” is a hybrid's on the slab, corrected to the named method on a cluster that is cut from it, and so isn't independent of that hybrid's."], "members": [{"member": "Cl* + H* → HCl(g), at the two atoms of one dimer (Si–Cl and Si–H)", "note": "Its own record lists a doubt.", "r²SCAN+rVV10": 3.04, "CCSD(T) on a cluster": 3.02, "HSE06-D3(BJ)": 2.98, "rev-vdW-DF2": 2.76, "RPBE": 2.5, "ωB97M-V": 3.15}, {"member": "H* + H* → H₂(g), at the two atoms of one dimer (Si–H and Si–H)", "r²SCAN+rVV10": 2.68, "CCSD(T) on a cluster": 2.93, "HSE06-D3(BJ)": 2.64, "rev-vdW-DF2": 2.5, "RPBE": 2.52, "ωB97M-V": 2.92}], "agreement": {"margin": 0.03, "all methods but CCSD(T) on a cluster and RPBE": {"on_each_member's_sign": {"agree": 2, "disagree": 0}, "on_each_pair's_order": {"agree": 1, "disagree": 0}}, "all methods": {"on_each_member's_sign": {"agree": 2, "disagree": 0}, "on_each_pair's_order": {"agree": 0, "disagree": 0, "too_close_to_tell": 1}}, "HSE06-D3(BJ) against r²SCAN+rVV10": {"on_each_member's_sign": {"agree": 2, "disagree": 0}, "on_each_pair's_order": {"agree": 1, "disagree": 0}, "mean_difference": -0.05, "mean_absolute_difference_as_percent_of_the_mean_size": 1.7, "mean_absolute_difference_in_changes_between_members_as_percent_of_their_mean_size": 5.6}, "rev-vdW-DF2 against r²SCAN+rVV10": {"on_each_member's_sign": {"agree": 2, "disagree": 0}, "on_each_pair's_order": {"agree": 1, "disagree": 0}, "mean_difference": -0.23, "mean_absolute_difference_as_percent_of_the_mean_size": 8.0, "mean_absolute_difference_in_changes_between_members_as_percent_of_their_mean_size": 27.8}, "ωB97M-V against r²SCAN+rVV10": {"on_each_member's_sign": {"agree": 2, "disagree": 0}, "on_each_pair's_order": {"agree": 1, "disagree": 0}, "mean_difference": 0.175, "mean_absolute_difference_as_percent_of_the_mean_size": 6.1, "mean_absolute_difference_in_changes_between_members_as_percent_of_their_mean_size": 36.1}, "CCSD(T) on a cluster against r²SCAN+rVV10": {"on_each_member's_sign": {"agree": 2, "disagree": 0}, "on_each_pair's_order": {"agree": 1, "disagree": 0}, "mean_difference": 0.115, "mean_absolute_difference_as_percent_of_the_mean_size": 4.7, "mean_absolute_difference_in_changes_between_members_as_percent_of_their_mean_size": 75.0}, "RPBE against r²SCAN+rVV10": {"on_each_member's_sign": {"agree": 2, "disagree": 0}, "on_each_pair's_order": {"agree": 0, "disagree": 0, "too_close_to_tell": 1}, "mean_difference": -0.35, "mean_absolute_difference_as_percent_of_the_mean_size": 12.2, "mean_absolute_difference_in_changes_between_members_as_percent_of_their_mean_size": 105.6}}}, {"quantity": "the reaction energy, in eV", "methods_and_checks": ["Plane-wave PAW DFT on slabs in the DFT code, with no zero-point terms. A learned potential proposed the structures, r²SCAN+rVV10 converged them, and any other method is a single point on those. This sort of step missed our check against measurements. Against 6 measured barriers to the desorption of H₂ from Si, Ge and diamond, and of HCl and HBr from Ge, with zero-point terms added and the lowest of our mechanisms for each, r²SCAN+rVV10 was off by 0.33 eV on average (15% of their mean size), and too high in 4. On the same structures the error was 0.34 eV (15%) in HSE06-D3(BJ), 0.43 eV (19%) in rev-vdW-DF2, 0.49 eV (21%) in RPBE. Of 8 differences over 0.3 eV between those cases, r²SCAN+rVV10 had the right sign in 8, and was off by 0.63 eV (39%) on average. Most of the references rest on desorption peaks with an assumed prefactor, and are uncertain by about 15%. The largest misses, on diamond, are each for one mechanism. RPBE has no dispersion term, so can put a state that dispersion binds, as it does a large adsorbed molecule, far too high. The methods' agreement is therefore also counted without it. A value “on a cluster” is a hybrid's on the slab, corrected to the named method on a cluster that is cut from it, and so isn't independent of that hybrid's."], "members": [{"member": "Cl* + H* → HCl(g), at the two atoms of one dimer (Si–Cl and Si–H)", "note": "Its own record lists a doubt.", "r²SCAN+rVV10": 3.04, "CCSD(T) on a cluster": 3.02, "HSE06-D3(BJ)": 2.98, "rev-vdW-DF2": 2.76, "RPBE": 2.45, "ωB97M-V": 3.15}, {"member": "H* + H* → H₂(g), at the two atoms of one dimer (Si–H and Si–H)", "r²SCAN+rVV10": 2.18, "CCSD(T) on a cluster": 2.23, "HSE06-D3(BJ)": 2.16, "rev-vdW-DF2": 1.91, "RPBE": 1.79, "ωB97M-V": 2.34}], "agreement": {"margin": 0.03, "all methods but CCSD(T) on a cluster and RPBE": {"on_each_member's_sign": {"agree": 2, "disagree": 0}, "on_each_pair's_order": {"agree": 1, "disagree": 0}}, "all methods": {"on_each_member's_sign": {"agree": 2, "disagree": 0}, "on_each_pair's_order": {"agree": 1, "disagree": 0}}, "HSE06-D3(BJ) against r²SCAN+rVV10": {"on_each_member's_sign": {"agree": 2, "disagree": 0}, "on_each_pair's_order": {"agree": 1, "disagree": 0}, "mean_difference": -0.04, "mean_absolute_difference_as_percent_of_the_mean_size": 1.5, "mean_absolute_difference_in_changes_between_members_as_percent_of_their_mean_size": 4.7}, "rev-vdW-DF2 against r²SCAN+rVV10": {"on_each_member's_sign": {"agree": 2, "disagree": 0}, "on_each_pair's_order": {"agree": 1, "disagree": 0}, "mean_difference": -0.275, "mean_absolute_difference_as_percent_of_the_mean_size": 10.5, "mean_absolute_difference_in_changes_between_members_as_percent_of_their_mean_size": 1.2}, "ωB97M-V against r²SCAN+rVV10": {"on_each_member's_sign": {"agree": 2, "disagree": 0}, "on_each_pair's_order": {"agree": 1, "disagree": 0}, "mean_difference": 0.135, "mean_absolute_difference_as_percent_of_the_mean_size": 5.2, "mean_absolute_difference_in_changes_between_members_as_percent_of_their_mean_size": 5.8}, "CCSD(T) on a cluster against r²SCAN+rVV10": {"on_each_member's_sign": {"agree": 2, "disagree": 0}, "on_each_pair's_order": {"agree": 1, "disagree": 0}, "mean_difference": 0.015, "mean_absolute_difference_as_percent_of_the_mean_size": 1.3, "mean_absolute_difference_in_changes_between_members_as_percent_of_their_mean_size": 8.1}, "RPBE against r²SCAN+rVV10": {"on_each_member's_sign": {"agree": 2, "disagree": 0}, "on_each_pair's_order": {"agree": 1, "disagree": 0}, "mean_difference": -0.49, "mean_absolute_difference_as_percent_of_the_mean_size": 18.8, "mean_absolute_difference_in_changes_between_members_as_percent_of_their_mean_size": 23.3}}}]}